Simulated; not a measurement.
{"formula": "Rb4AgBr3", "space_group": "Cmmm", "property": "Bader charges", "method": {"name": "r²SCAN+rVV10, with Bader's analysis of the density", "program": "our DFT code", "known_error": "In our tests on over 100 crystals, our DFT code's and VASP's mean charges of an element differed by 0.01 e in the median, and by about 0.3 e at most, in perchlorates, where our DFT code's match a calculation with all the electrons."}, "notes": ["A Bader charge is not an oxidation state: in a salt it's usually smaller, and in an alloy it also counts how the atoms share the space.", "Our own script averages the atoms' charges, and gives any maximum of the density on a bond between two like atoms of a non-metal or metalloid to those atoms.", "The remaining notes are on the crystal's structure and ground state.", "r²SCAN+rVV10 puts Cu's and Ag's filled d levels too high, so such a compound's gap is typically 1 to 2 eV too narrow, and can close."], "structure": {"cell": {"a": 9.828, "b": 13.825, "c": 4.863}, "sites": [["Rb", "4g", 0.2424, 0, 0], ["Rb", "4j", 0, 0.2469, 0.5], ["Ag", "2c", 0.5, 0, 0.5], ["Br", "2d", 0, 0, 0.5], ["Br", "4e", 0.25, 0.25, 0]], "relaxed_in": "r²SCAN+rVV10", "starting_structure": "a calculated one from the Alexandria database"}, "values": {"mean_charges_e": {"Rb": 0.81, "Ag": -0.72, "Br": -0.85}, "mean_basin_volumes_Å3": {"Rb": 30.5, "Ag": 55.1, "Br": 49.9}}, "ground_state": {"method": "r²SCAN+rVV10", "program": "our DFT code", "energy_above_hull_meV_per_atom": 83, "magnetic_order": "none"}, "run_times": {"this_property": ["Our DFT code, r²SCAN+rVV10 single point with Bader charges (8 atoms, 120 k-points): 26 s on 4 vCPUs (Intel Xeon)."]}}